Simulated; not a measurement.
{"formula": "ZrCuAg2", "space_group": "Pmm2", "property": "optical response and colour of a metal", "method": {"name": "r²SCAN", "program": "dft", "known_error": "In our tests on 21 metals, its reflectance near 633 nm missed the measured one by 4 percentage points in the median, but by 19 to 28 in copper, TiN and AuAl₂, and in an earlier test by 38 in VN."}, "notes": ["The spectrum is that of independent particles, without local fields or spin–orbit coupling. The free electrons' damping isn't calculated, but taken as 0.1 eV. The transitions between bands are smeared by 0.1 eV, and their lifetimes, which would smooth peaks and dips, are left out.", "A reflectance is a flat surface's at normal incidence, and the colour is that of its mirror reflection in daylight. They and ε are means over polarisations. The film is free-standing and has that mean ε, and the sunlight is AM1.5G. The sphere is far smaller than the wavelength, and a value for a range is a mean over photon energy.", "r²SCAN puts the filled d bands of Cu and Ag too high, so any transitions from them begin too low, in a true metal by some tenths of an eV.", "The lowest plasmon is taken as the first energy at which ε₁ rises through zero with an ε₂ under 2, or under 5 if that zero is sharp. The strongest peak of energy loss can lie far higher. Over 8 eV ε₁ often grazes zero, so the plasmon can be many eV wide, and another zero could have counted. Its energy hasn't been tested against measurement."], "structure": {"cell": {"a": 2.953, "b": 3.339, "c": 6.983}, "sites": [["Zr", "1a", 0, 0, 0], ["Cu", "1d", 0.5, 0.5, 0.2406], ["Ag", "1a", 0, 0, 0.4509], ["Ag", "1d", 0.5, 0.5, 0.7049]], "relaxed_in": "r²SCAN", "starting_structure": "a calculated one from the Alexandria database"}, "values": {"unscreened_plasma_energy_of_free_electrons_eV": 4.38, "least_unscreened_plasma_energy_over_polarisations_eV": 3.02, "polarisation_of_plasmon_and_onset": "along a", "lowest_plasmon_eV": 10.62, "interband_onset_eV": null, "reflectance_percent": {"450 nm": 49, "550 nm": 66, "633 nm": 70, "650 nm": 70}, "permittivity_at_633_nm": {"ε1": -12, "ε2": 17}, "interband_ε2": {"0.5 eV": 82, "0.75 eV": 75, "1 eV": 60, "1.25 eV": 36, "1.5 eV": 25, "2 eV": 16, "3 eV": 7.9, "5 eV": 7.3}, "plasmonic_quality_−ε1/ε2_at_633_nm": 0.74, "colour_CIELAB": {"L*": 85, "a*": -2, "b*": 14, "C*": 14}, "sunlight_absorbed_by_an_opaque_piece_percent": 32, "daylight_through_a_10_nm_film_percent": 31, "width_of_hyperbolic_range_eV": 0.0, "absorption_of_a_small_sphere_in_water_um2_per_um3": {"400 to 700 nm": 24, "700 to 1350 nm": 3.7}, "mean_interband_ε2_from_800_to_2500_nm": 55}, "ground_state": {"method": "r²SCAN", "program": "dft", "energy_above_hull_meV_per_atom": 102, "magnetic_order": "none"}, "notes_on_the_results": {"notes": ["The free electrons' plasma energy is 4.38 eV (5.7 along a, 4.0 along b and 3.0 along c). The plasmon is given for light polarised along a, where the crystal conducts best. That polarisation's ε₁ first rises through zero at 4.07 eV, but with an ε₂ of 8.8 that is too damped to count as a plasmon. The lowest zero that is sharp, or has little loss, is the plasmon at 10.62 eV.", "For light polarised along a, the ε₂ of the transitions between bands is already over 1 at 0.3 eV, the lowest energy that is looked at, so no onset is given. A clear window, in which it stays under 1 just above the plasmon, is looked for only where the plasmon lies under 5 eV.", "At 633 nm, by axis, ε is −16 + 17i along a, −6.6 + 22i along b and −14 + 11i along c. Depending on the polarisation, it reflects 73% along a, 62% along b and 75% along c, a contrast of 13 points.", "The absorption of a small sphere of it in water has no strong, clear peak between 0.5 and 5 eV, but rises to 69 μm² per μm³ by 5 eV. The sphere's plasmon needs ε₁ near −3.5 and a small ε₂.", "From 3.07 eV to 3.73 eV, ε₁ is negative for one polarisation and positive for another, and that is the widest of several such stretches. But to count as hyperbolic it has to be larger in size than ε₂ in both, and no such range is 0.05 eV wide. Within that stretch it comes nearest at 3.36 eV, where ε is −1.4 + 10i along a, −1.3 + 10i along b and 1.1 + 8.0i along c."]}, "run_times": {"this_property": ["r²SCAN single point with independent-particle optics (4 atoms, 840 k-points, 420-point k-mesh for the optics, 64 bands, k·p interpolation between the k-points): 78 s on 4 vCPUs (Intel Xeon)."]}}